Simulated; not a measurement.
{"formula": "Sr2MgNbO6", "space_group": "Fm-3m", "property": "band gap", "method": {"name": "HSE06, without phonons or spin–orbit coupling", "program": "dft", "known_error": "In our tests HSE06 and r²SCAN disagreed on which magnets are half-metals, as on Co₂MnSi and Co₂FeSi, and we have no test of one spin's gap against measurement."}, "notes": ["HSE06 exaggerates a metal's splitting of the spins, and can make a half-metal of one that really has no such gap, or no moments.", "The calculation keeps the crystal's symmetry, so it could miss a gap that needs orbitals or charges to order, or atoms to pair.", "The remaining notes are on the crystal's structure and ground state.", "r²SCAN can give a metal moments that are too large, or that the real one lacks, and can choose the wrong order."], "caution": "The crystal's structure or ground state is in some doubt; see the notes after the results.", "values": {"band_gap_eV": 0.0, "gap_of_one_spin_eV": 5.47, "sizes_of_the_largest_moments_within_atomic_spheres_μB": {"O": 0.18}}, "structure": {"cell": {"a": 8.004}, "sites": [["Sr", "8c", 0.25, 0.25, 0.25], ["Mg", "4a", 0, 0, 0], ["Nb", "4b", 0.5, 0.5, 0.5], ["O", "24e", 0.2537, 0, 0]], "relaxed_in": "r²SCAN", "starting_structure": "a calculated one from the Open Quantum Materials Database"}, "ground_state": {"method": "r²SCAN", "program": "dft", "energy_above_hull_meV_per_atom": 91, "band_gap_eV": 0.0, "magnetic_order": "ferromagnetic"}, "notes_on_the_results": {"notes": ["It is a half-metal in HSE06: the majority spin has a gap of 5.47 eV, with the Fermi level about 0.5 eV above the gap's lower edge.", "In r²SCAN it is a half-metal too.", "The remaining notes are on the crystal's structure and ground state.", "The crystal's carriers and moments are those of holes in its anions' p bands. A functional without exact exchange spreads such holes too far, and so can a hybrid on the same symmetric structure. A real crystal would probably trap them, on single anions or in bonds between two, and not be a magnetic metal."]}, "run_times": {"this_property": ["HSE06 single point with band energies (10 atoms, 5×5×5 k-mesh, bands at 6 k-points, spin-polarised): 25 s on 16 vCPUs (AMD EPYC).", "PBEsol+U single point (10 atoms, 3×3×3 k-mesh, spin-polarised): 8 s on 4 vCPUs (Intel Xeon).", "HSE06 single point (10 atoms, 5×5×5 k-mesh, spin-polarised): 15 s on 16 vCPUs (AMD EPYC).", "Together these used 11 vCPU-minutes."]}}